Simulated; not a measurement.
{"material": "amorphous Ti₈₁Nb₁₉ oxide", "family": "optical oxide films and glasses", "design": {"base": "Ti", "second": "Nb", "second_percent": 19, "third": null, "third_percent": 0, "fourth": null, "fourth_percent": 0}, "nominal_atomic_percent": {"Nb": 6.14, "O": 67.69, "Ti": 26.17}, "method": "One cell of this glass, which learned potentials quenched from the melt and DFT then relaxed. One cell's values scatter about the glass's. Springs kept the hot anions from pairing. So fast a quench leaves more disorder than a real glass has, and the composition may really crystallise or unmix. VASP then calculated the cells in r²SCAN+rVV10 at one k-point, without spin. A cell counts as relaxed if no force is over 0.15 eV/Å. A learned potential proposes how the ions follow a strain or a field, and directions in which it slides are pinned. That can leave one cell's modulus a fifth too high. The moduli are Voigt's averages, an upper bound. Neighbours are counted within 1.32 times the cation's usual distance to its three nearest anions, and their means are over the cations. The mean bond length averages each kind of bond's median. The formation energy is from the elements' crystals and molecules, whose runs had their own cutoff and k-meshes, with no correction. The electrons' responses are plain r²SCAN's. The spectrum is of independent electrons on a finer mesh, with the empty bands raised by HSE06's shift. Tauc's line is fitted where α is 30,000 to 200,000 per cm, and no gap is given where it ends well below the cells' lowest transitions. The index is at 633 nm, from ε∞ in a finite field, with that spectrum's dispersion.", "check_against_measurements": {"summary": "Against measurements on dense films and bulk glasses of oxides and oxynitrides, this method's mean error, and its root-mean-square error in a change, were: density 1% low and 5% (45 cases); Young's modulus 18% low and 21% (29 cases); index 1% high and 3% (34 cases); dielectric constant κ 3% low and 37% (76 cases); Tauc gap 13% low and 23% (31 cases, and 1 with no value). Over amorphous materials of all sorts, they were 1% high and 2% for 50 bond lengths, and 1% high and 13% for 53 coordination numbers. No formation energy or thermal conductivity was compared.", "properties": {"density": {"bar": "met", "least_change_taken_as_resolved": "12%"}, "Young's modulus": {"bar": "missed, with an error in a change of 21% (23% among films), against a bar of 11% and 64% for predicting no change", "least_change_taken_as_resolved": "26%"}, "refractive index": {"bar": "missed, with an error in a change of 4.1% among films, against a bar of 3.5% and 19% for predicting no change", "least_change_taken_as_resolved": "7%"}, "dielectric constant κ": {"bar": "missed, with an error in a change of 37% (45% among films), against a bar of 15% and 90% for predicting no change", "least_change_taken_as_resolved": "57%"}, "Tauc gap": {"bar": "missed, with an error in a change of 23%, against a bar of 9% and 39% for predicting no change", "least_change_taken_as_resolved": "26%"}, "mean bond length": {"bar": "missed, with an error in a change of 2.7% among films, against a bar of 2% and 22% for predicting no change", "least_change_taken_as_resolved": "4%"}, "mean coordination number": {"bar": "missed, with an error in a change of 13% (15% among films), against a bar of 10% and 69% for predicting no change", "least_change_taken_as_resolved": "17%"}}}, "atoms_in_the_cell": {"Nb": 6, "O": 67, "Ti": 26}, "density_g_per_cm3": 4.104, "youngs_modulus_gpa": 120.929, "mean_coordination": 5.656, "mean_bond_length_angstrom": 1.943, "formation_energy_ev_per_atom": -3.188, "static_dielectric_constant": 29.128, "refractive_index": 2.391, "tauc_gap_ev": 3.977, "bulk_modulus_gpa": 102.318, "shear_modulus_gpa": 46.403, "electronic_dielectric_constant": 5.374, "hse06_gap_between_levels_at_gamma_ev": 3.976, "failures": [], "structure_from_the_learned_potential": {"cubic_cell_side_angstrom": 10.51, "positions_angstrom": {"Nb": [[5.593, 2.394, 7.021], [9.666, 6.146, 9.348], [3.136, 2.398, 1.196], [0.331, 4.468, 6.268], [8.158, 8.049, 1.971], [3.714, 8.055, 8.211]], "O": [[1.359, 2.34, 0.031], [6.704, 0.752, 6.015], [1.255, 3.519, 4.45], [1.582, 8.833, 1.527], [9.931, 3.664, 1.987], [5.875, 8.822, 5.54], [9.776, 5.324, 7.503], [1.243, 9.269, 4.467], [3.256, 1.831, 3.051], [7.936, 9.231, 7.34], [0.573, 10.047, 6.977], [9.763, 7.026, 0.726], [6.506, 7.078, 1.3], [5.084, 2.409, 1.279], [2.021, 1.313, 5.716], [9.987, 7.603, 5.79], [1.823, 1.176, 8.4], [7.444, 0.631, 9.331], [7.879, 6.266, 3.044], [3.843, 1.78, 9.815], [2.148, 6.308, 1.09], [0.477, 4.988, 10.008], [7.087, 8.872, 3.188], [6.988, 4.37, 1.176], [4.621, 2.257, 5.477], [4.541, 6.806, 6.976], [6.157, 3.871, 3.464], [10.313, 10.139, 10.018], [9.175, 9.889, 1.967], [2.197, 3.863, 2.002], [10.009, 2.557, 5.695], [6.417, 2.977, 9.203], [1.23, 3.307, 7.524], [2.693, 6.543, 8.85], [0.249, 1.217, 3.195], [5.396, 0.881, 8.106], [8.74, 4.089, 9.54], [4.285, 7.781, 10.357], [5.697, 8.538, 8.508], [5.241, 6.521, 3.994], [9.807, 7.84, 3.245], [10.143, 7.755, 8.518], [4.423, 5.453, 1.725], [1.572, 5.749, 5.996], [2.595, 0.466, 1.044], [7.739, 6.391, 9.444], [5.885, 0.835, 3.384], [7.438, 2.958, 6.865], [5.079, 10.217, 0.293], [4.38, 8.883, 2.433], [4.122, 3.454, 7.696], [9.2, 10.428, 5.017], [3.189, 4.087, 10.18], [9.637, 4.904, 4.674], [8.249, 2.267, 3.884], [3.8, 10.062, 4.615], [7.303, 1.312, 1.139], [9.273, 1.318, 7.554], [2.312, 8.11, 6.483], [3.937, 9.698, 7.158], [2.556, 9.313, 9.497], [7.718, 8.876, 0.163], [3.579, 4.412, 4.256], [1.728, 6.66, 3.52], [5.414, 5.76, 9.695], [7.457, 6.403, 5.791], [9.363, 1.893, 10.242]], "Ti": [[2.584, 9.988, 5.835], [6.103, 5.438, 2.627], [6.883, 4.627, 9.982], [10.207, 2.891, 3.648], [3.496, 5.895, 10.35], [8.33, 1.555, 5.592], [5.729, 6.967, 5.627], [5.395, 9.657, 3.749], [8.808, 6.478, 4.605], [3.022, 2.678, 4.564], [6.287, 7.546, 10.07], [3.545, 9.266, 0.909], [10.246, 10.029, 3.605], [8.672, 0.092, 0.269], [1.28, 7.445, 5.185], [6.175, 9.824, 7.155], [8.251, 2.259, 8.773], [5.741, 1.239, 10.263], [2.938, 5.296, 2.833], [0.818, 7.33, 1.847], [0.615, 1.42, 6.997], [6.619, 2.258, 2.6], [9.676, 8.877, 7.155], [1.503, 0.213, 9.976], [10.337, 3.419, 0.27], [2.8, 2.923, 8.788]]}}, "structure_relaxed_by_dft": {"cubic_cell_side_angstrom": 10.516, "positions_angstrom": {"Nb": [[5.61, 2.401, 7.026], [9.659, 6.137, 9.366], [3.136, 2.383, 1.201], [0.316, 4.474, 6.266], [8.142, 8.063, 1.986], [3.715, 8.068, 8.211]], "O": [[1.36, 2.313, 0.037], [6.71, 0.767, 6.021], [1.261, 3.524, 4.44], [1.578, 8.825, 1.519], [9.91, 3.671, 1.987], [5.895, 8.859, 5.581], [9.778, 5.332, 7.507], [1.248, 9.256, 4.47], [3.272, 1.825, 3.054], [7.989, 9.251, 7.352], [0.6, 10.055, 6.98], [9.754, 7.016, 0.727], [6.484, 7.095, 1.318], [5.085, 2.407, 1.263], [2.019, 1.313, 5.713], [10.012, 7.622, 5.79], [1.821, 1.177, 8.406], [7.456, 0.628, 9.315], [7.9, 6.275, 3.035], [3.824, 1.753, 9.817], [2.131, 6.302, 1.071], [0.471, 4.967, 9.999], [7.082, 8.888, 3.21], [6.958, 4.407, 1.152], [4.647, 2.272, 5.471], [4.569, 6.82, 6.989], [6.176, 3.877, 3.447], [10.31, 10.153, 10.003], [9.183, 9.895, 1.958], [2.151, 3.841, 1.979], [10.012, 2.564, 5.682], [6.421, 2.975, 9.192], [1.218, 3.308, 7.526], [2.7, 6.536, 8.845], [0.266, 1.213, 3.189], [5.407, 0.883, 8.119], [8.735, 4.099, 9.545], [4.284, 7.779, 10.363], [5.703, 8.555, 8.516], [5.285, 6.565, 4.014], [9.799, 7.861, 3.243], [10.181, 7.74, 8.536], [4.399, 5.447, 1.754], [1.588, 5.732, 5.984], [2.6, 0.45, 1.047], [7.726, 6.402, 9.456], [5.88, 0.848, 3.38], [7.45, 2.967, 6.863], [5.084, 10.201, 0.283], [4.374, 8.895, 2.454], [4.11, 3.425, 7.7], [9.224, 10.436, 5.018], [3.193, 4.073, 10.191], [9.644, 4.914, 4.671], [8.252, 2.259, 3.88], [3.81, 10.076, 4.642], [7.297, 1.306, 1.123], [9.295, 1.34, 7.569], [2.317, 8.099, 6.508], [3.889, 9.732, 7.196], [2.556, 9.314, 9.495], [7.706, 8.876, 0.167], [3.585, 4.419, 4.249], [1.704, 6.651, 3.509], [5.395, 5.774, 9.692], [7.495, 6.438, 5.819], [9.355, 1.897, 10.271]], "Ti": [[2.578, 9.992, 5.858], [6.088, 5.465, 2.642], [6.858, 4.645, 9.966], [10.228, 2.881, 3.642], [3.491, 5.89, 10.351], [8.338, 1.557, 5.581], [5.769, 7.007, 5.651], [5.391, 9.679, 3.772], [8.825, 6.494, 4.602], [3.036, 2.675, 4.571], [6.287, 7.578, 10.09], [3.561, 9.26, 0.918], [10.267, 10.021, 3.606], [8.676, 0.08, 0.261], [1.301, 7.431, 5.194], [6.247, 9.849, 7.197], [8.263, 2.274, 8.785], [5.721, 1.234, 10.242], [2.891, 5.262, 2.832], [0.812, 7.325, 1.834], [0.616, 1.427, 6.997], [6.616, 2.26, 2.578], [9.73, 8.866, 7.177], [1.514, 0.208, 9.979], [10.349, 3.406, 0.284], [2.784, 2.925, 8.79]]}}, "run_times": ["melt and quench on the learned potential PET-MAD-S 1.6 (with VASP's single points, to correct its pressure), 6 runs (99 atoms): 4,965 to 7,181 s each on 4 vCPUs (AMD EPYC, Intel Xeon).", "r²SCAN+rVV10 relaxation in VASP, 6 runs (99 atoms): 781 to 6,921 s each on 16 vCPUs (AMD EPYC, Intel Xeon).", "r²SCAN response to a field in VASP, 4 runs (99 atoms): 1,360 to 3,666 s each on 16 vCPUs (AMD EPYC, Intel Xeon).", "r²SCAN+rVV10 force constants in VASP, 4 runs (99 atoms): 1,073 to 2,251 s each on 16 vCPUs (AMD EPYC, Intel Xeon).", "r²SCAN+rVV10 elastic constants in VASP, 5 runs (99 atoms): 1,190 to 3,271 s each on 16 vCPUs (AMD EPYC).", "HSE06 levels in VASP, 4 runs (99 atoms): 205 to 388 s each on 16 vCPUs (AMD EPYC).", "r²SCAN optical spectrum in VASP, 4 runs (99 atoms): 600 to 1,587 s each on 16 vCPUs (AMD EPYC)."]}